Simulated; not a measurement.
{"formula": "Sr3Si2B6O16", "space_group": "P-1", "property": "shifts of the vibrations at Γ with pressure", "method": {"name": "harmonic modes at Γ, from force constants by perturbation theory in r²SCAN, in cells with 2% less and more volume, with the shape and atoms relaxed", "program": "The DFT code, with our own scripts for the modes and their slopes", "known_error": "In our tests on 14 insulators without moments, half of 62 measured slopes, all under 10 cm⁻¹ per GPa, were met within 0.4, and nine in ten within 1.1."}, "notes": ["A Grüneisen parameter is −d ln ν/d ln V, and a slope is that times the frequency over the bulk modulus, both at zero pressure and 0 K.", "In our tests, two codes' Grüneisen parameters differed by up to 0.15 for lines above 170 cm⁻¹, and mostly by up to 0.4 for those from 90 to 150, and none under 90 was compared. For a line near 90 cm⁻¹ that pressure softens fast, they were −5.9 and −4.4.", "Polar modes are taken at their transverse frequencies.", "The cell's angles change too, so the axes' changes needn't add up to the volume's.", "The remaining notes are on the crystal's structure and ground state.", "The gap in r²SCAN is typically 20 to 30% too narrow, by our tests."], "values": {"highest_mode_slope_cm-1_per_GPa": 5.5, "highest_mode_gruneisen_parameter": 0.37, "least_gruneisen_parameter_of_modes_from_50_cm-1": -0.1, "modes": [{"frequency_cm-1": 95, "symmetry": "Ag", "allowed_in": "Raman", "gruneisen_parameter": 0.5, "slope_cm-1_per_GPa": 0.5, "kinetic_energy_and_motion": "O 48%, Sr 32%"}, {"frequency_cm-1": 100, "symmetry": "Au", "allowed_in": "infrared", "gruneisen_parameter": -0.1, "slope_cm-1_per_GPa": -0.2, "kinetic_energy_and_motion": "Sr 70%, O 25%"}, {"frequency_cm-1": 105, "symmetry": "Ag", "allowed_in": "Raman", "gruneisen_parameter": 2.2, "slope_cm-1_per_GPa": 2.5, "kinetic_energy_and_motion": "Sr 91%"}, {"frequency_cm-1": 121, "symmetry": "Ag", "allowed_in": "Raman", "gruneisen_parameter": 2.2, "slope_cm-1_per_GPa": 2.9, "kinetic_energy_and_motion": "Sr 72%, O 22%"}, {"frequency_cm-1": 121, "symmetry": "Au", "allowed_in": "infrared", "gruneisen_parameter": 2.2, "slope_cm-1_per_GPa": 2.9, "kinetic_energy_and_motion": "Sr 89%"}, {"frequency_cm-1": 124, "symmetry": "Au", "allowed_in": "infrared", "gruneisen_parameter": 1.9, "slope_cm-1_per_GPa": 2.5, "kinetic_energy_and_motion": "Sr 65%, O 26%"}, {"frequency_cm-1": 140, "symmetry": "Au", "allowed_in": "infrared", "gruneisen_parameter": 1.5, "slope_cm-1_per_GPa": 2.2, "kinetic_energy_and_motion": "Sr 54%, O 35%"}, {"frequency_cm-1": 151, "symmetry": "Ag", "allowed_in": "Raman", "gruneisen_parameter": 2.0, "slope_cm-1_per_GPa": 3.2, "kinetic_energy_and_motion": "O 56%, Sr 35%"}, {"frequency_cm-1": 156, "symmetry": "Au", "allowed_in": "infrared", "gruneisen_parameter": 1.5, "slope_cm-1_per_GPa": 2.6, "kinetic_energy_and_motion": "Sr 55%, O 32%"}, {"frequency_cm-1": 157, "symmetry": "Ag", "allowed_in": "Raman", "gruneisen_parameter": 1.1, "slope_cm-1_per_GPa": 1.9, "kinetic_energy_and_motion": "Sr 45%, O 41%"}, {"frequency_cm-1": 161, "symmetry": "Au", "allowed_in": "infrared", "gruneisen_parameter": 1.9, "slope_cm-1_per_GPa": 3.4, "kinetic_energy_and_motion": "Sr 76%, O 21%"}, {"frequency_cm-1": 173, "symmetry": "Au", "allowed_in": "infrared", "gruneisen_parameter": 1.38, "slope_cm-1_per_GPa": 2.6, "kinetic_energy_and_motion": "O 66%, Sr 29%; bends B₆O₁₆ groups"}, {"frequency_cm-1": 176, "symmetry": "Ag", "allowed_in": "Raman", "gruneisen_parameter": 2.06, "slope_cm-1_per_GPa": 4.0, "kinetic_energy_and_motion": "O 78%; bends B₆O₁₆ groups"}, {"frequency_cm-1": 195, "symmetry": "Ag", "allowed_in": "Raman", "gruneisen_parameter": 1.35, "slope_cm-1_per_GPa": 2.9, "kinetic_energy_and_motion": "O 67%"}, {"frequency_cm-1": 208, "symmetry": "Au", "allowed_in": "infrared", "gruneisen_parameter": 1.47, "slope_cm-1_per_GPa": 3.3, "kinetic_energy_and_motion": "O 82%; bends B₆O₁₆ groups"}, {"frequency_cm-1": 217, "symmetry": "Ag", "allowed_in": "Raman", "gruneisen_parameter": 1.43, "slope_cm-1_per_GPa": 3.4, "kinetic_energy_and_motion": "O 88%; bends B₆O₁₆ groups"}, {"frequency_cm-1": 233, "symmetry": "Ag", "allowed_in": "Raman", "gruneisen_parameter": 1.13, "slope_cm-1_per_GPa": 2.9, "kinetic_energy_and_motion": "O 87%"}, {"frequency_cm-1": 246, "symmetry": "Au", "allowed_in": "infrared", "gruneisen_parameter": 2.62, "slope_cm-1_per_GPa": 7.0, "kinetic_energy_and_motion": "O 79%; bends B₆O₁₆ groups"}, {"frequency_cm-1": 264, "symmetry": "Ag", "allowed_in": "Raman", "gruneisen_parameter": 0.89, "slope_cm-1_per_GPa": 2.6, "kinetic_energy_and_motion": "O 84%"}, {"frequency_cm-1": 271, "symmetry": "Au", "allowed_in": "infrared", "gruneisen_parameter": 1.45, "slope_cm-1_per_GPa": 4.3, "kinetic_energy_and_motion": "O 84%; bends B₆O₁₆ groups"}, {"frequency_cm-1": 286, "symmetry": "Ag", "allowed_in": "Raman", "gruneisen_parameter": 1.95, "slope_cm-1_per_GPa": 6.0, "kinetic_energy_and_motion": "O 85%; bends B₆O₁₆ groups"}, {"frequency_cm-1": 288, "symmetry": "Au", "allowed_in": "infrared", "gruneisen_parameter": 0.38, "slope_cm-1_per_GPa": 1.2, "kinetic_energy_and_motion": "O 88%; bends B₆O₁₆ groups"}, {"frequency_cm-1": 302, "symmetry": "Ag", "allowed_in": "Raman", "gruneisen_parameter": 0.9, "slope_cm-1_per_GPa": 3.0, "kinetic_energy_and_motion": "O 89%; bends B₆O₁₆ groups"}, {"frequency_cm-1": 303, "symmetry": "Au", "allowed_in": "infrared", "gruneisen_parameter": 0.97, "slope_cm-1_per_GPa": 3.2, "kinetic_energy_and_motion": "O 88%; bends B₆O₁₆ groups"}, {"frequency_cm-1": 342, "symmetry": "Au", "allowed_in": "infrared", "gruneisen_parameter": 0.39, "slope_cm-1_per_GPa": 1.4, "kinetic_energy_and_motion": "O 83%; bends B₆O₁₆ groups"}, {"frequency_cm-1": 347, "symmetry": "Ag", "allowed_in": "Raman", "gruneisen_parameter": 0.84, "slope_cm-1_per_GPa": 3.2, "kinetic_energy_and_motion": "O 78%; bends B₆O₁₆ groups"}, {"frequency_cm-1": 375, "symmetry": "Ag", "allowed_in": "Raman", "gruneisen_parameter": 0.57, "slope_cm-1_per_GPa": 2.3, "kinetic_energy_and_motion": "O 83%; bends B₆O₁₆ groups"}, {"frequency_cm-1": 378, "symmetry": "Au", "allowed_in": "infrared", "gruneisen_parameter": 0.47, "slope_cm-1_per_GPa": 1.9, "kinetic_energy_and_motion": "O 80%; bends B₆O₁₆ groups"}, {"frequency_cm-1": 398, "symmetry": "Ag", "allowed_in": "Raman", "gruneisen_parameter": 0.23, "slope_cm-1_per_GPa": 1.0, "kinetic_energy_and_motion": "O 76%; bends B₆O₁₆ groups"}, {"frequency_cm-1": 405, "symmetry": "Au", "allowed_in": "infrared", "gruneisen_parameter": 0.52, "slope_cm-1_per_GPa": 2.3, "kinetic_energy_and_motion": "O 83%; bends B₆O₁₆ groups"}, {"frequency_cm-1": 415, "symmetry": "Ag", "allowed_in": "Raman", "gruneisen_parameter": 0.29, "slope_cm-1_per_GPa": 1.3, "kinetic_energy_and_motion": "O 74%, Si 21%; bends B₆O₁₆ groups"}, {"frequency_cm-1": 419, "symmetry": "Au", "allowed_in": "infrared", "gruneisen_parameter": 0.25, "slope_cm-1_per_GPa": 1.1, "kinetic_energy_and_motion": "O 88%; bends B₆O₁₆ groups"}, {"frequency_cm-1": 436, "symmetry": "Ag", "allowed_in": "Raman", "gruneisen_parameter": 0.52, "slope_cm-1_per_GPa": 2.5, "kinetic_energy_and_motion": "O 83%; bends B₆O₁₆ groups"}, {"frequency_cm-1": 451, "symmetry": "Au", "allowed_in": "infrared", "gruneisen_parameter": 0.43, "slope_cm-1_per_GPa": 2.1, "kinetic_energy_and_motion": "O 81%; bends B₆O₁₆ groups"}, {"frequency_cm-1": 472, "symmetry": "Au", "allowed_in": "infrared", "gruneisen_parameter": 0.52, "slope_cm-1_per_GPa": 2.7, "kinetic_energy_and_motion": "O 68%, Si 20%; bends B₆O₁₆ groups"}, {"frequency_cm-1": 488, "symmetry": "Ag", "allowed_in": "Raman", "gruneisen_parameter": 0.42, "slope_cm-1_per_GPa": 2.2, "kinetic_energy_and_motion": "O 76%, Si 16%; bends B₆O₁₆ groups"}, {"frequency_cm-1": 508, "symmetry": "Ag", "allowed_in": "Raman", "gruneisen_parameter": 0.26, "slope_cm-1_per_GPa": 1.4, "kinetic_energy_and_motion": "O 71%, Si 19%; bends B₆O₁₆ groups"}, {"frequency_cm-1": 528, "symmetry": "Au", "allowed_in": "infrared", "gruneisen_parameter": 0.29, "slope_cm-1_per_GPa": 1.7, "kinetic_energy_and_motion": "O 67%, B 17%, Si 16%; bends B₆O₁₆ groups"}, {"frequency_cm-1": 543, "symmetry": "Ag", "allowed_in": "Raman", "gruneisen_parameter": 0.45, "slope_cm-1_per_GPa": 2.6, "kinetic_energy_and_motion": "O 82%, B 16%; bends B₆O₁₆ groups"}, {"frequency_cm-1": 552, "symmetry": "Au", "allowed_in": "infrared", "gruneisen_parameter": 0.29, "slope_cm-1_per_GPa": 1.8, "kinetic_energy_and_motion": "O 74%, B 15%; bends B₆O₁₆ groups"}, {"frequency_cm-1": 584, "symmetry": "Au", "allowed_in": "infrared", "gruneisen_parameter": 0.35, "slope_cm-1_per_GPa": 2.2, "kinetic_energy_and_motion": "O 84%; bends B₆O₁₆ groups"}, {"frequency_cm-1": 594, "symmetry": "Ag", "allowed_in": "Raman", "gruneisen_parameter": 0.38, "slope_cm-1_per_GPa": 2.5, "kinetic_energy_and_motion": "O 71%, B 19%; bends B₆O₁₆ groups"}, {"frequency_cm-1": 608, "symmetry": "Au", "allowed_in": "infrared", "gruneisen_parameter": 0.2, "slope_cm-1_per_GPa": 1.3, "kinetic_energy_and_motion": "O 70%, B 27%; bends B₆O₁₆ groups"}, {"frequency_cm-1": 623, "symmetry": "Ag", "allowed_in": "Raman", "gruneisen_parameter": 0.3, "slope_cm-1_per_GPa": 2.0, "kinetic_energy_and_motion": "O 81%; bends B₆O₁₆ groups"}, {"frequency_cm-1": 636, "symmetry": "Au", "allowed_in": "infrared", "gruneisen_parameter": 0.3, "slope_cm-1_per_GPa": 2.1, "kinetic_energy_and_motion": "O 78%, B 17%; bends B₆O₁₆ groups"}, {"frequency_cm-1": 642, "symmetry": "Ag", "allowed_in": "Raman", "gruneisen_parameter": 0.2, "slope_cm-1_per_GPa": 1.4, "kinetic_energy_and_motion": "O 80%, B 15%; bends B₆O₁₆ groups"}, {"frequency_cm-1": 684, "symmetry": "Ag", "allowed_in": "Raman", "gruneisen_parameter": 0.4, "slope_cm-1_per_GPa": 3.0, "kinetic_energy_and_motion": "O 96%; bends B₆O₁₆ groups"}, {"frequency_cm-1": 687, "symmetry": "Au", "allowed_in": "infrared", "gruneisen_parameter": 0.28, "slope_cm-1_per_GPa": 2.0, "kinetic_energy_and_motion": "O 82%, B 17%; bends B₆O₁₆ groups"}, {"frequency_cm-1": 700, "symmetry": "Au", "allowed_in": "infrared", "gruneisen_parameter": 0.04, "slope_cm-1_per_GPa": 0.3, "kinetic_energy_and_motion": "O 58%, B 35%; bends B₆O₁₆ groups"}, {"frequency_cm-1": 747, "symmetry": "Ag", "allowed_in": "Raman", "gruneisen_parameter": 0.04, "slope_cm-1_per_GPa": 0.3, "kinetic_energy_and_motion": "B 58%, O 39%; bends B₆O₁₆ groups"}, {"frequency_cm-1": 780, "symmetry": "Au", "allowed_in": "infrared", "gruneisen_parameter": 0.24, "slope_cm-1_per_GPa": 2.0, "kinetic_energy_and_motion": "O 59%, B 38%"}, {"frequency_cm-1": 783, "symmetry": "Ag", "allowed_in": "Raman", "gruneisen_parameter": 0.27, "slope_cm-1_per_GPa": 2.3, "kinetic_energy_and_motion": "O 54%, B 38%"}, {"frequency_cm-1": 824, "symmetry": "Ag", "allowed_in": "Raman", "gruneisen_parameter": 0.45, "slope_cm-1_per_GPa": 4.0, "kinetic_energy_and_motion": "O 58%, B 36%; stretches B–O"}, {"frequency_cm-1": 847, "symmetry": "Au", "allowed_in": "infrared", "gruneisen_parameter": 0.41, "slope_cm-1_per_GPa": 3.7, "kinetic_energy_and_motion": "B 56%, O 35%; stretches B–O"}, {"frequency_cm-1": 876, "symmetry": "Au", "allowed_in": "infrared", "gruneisen_parameter": 0.39, "slope_cm-1_per_GPa": 3.7, "kinetic_energy_and_motion": "O 51%, B 46%"}, {"frequency_cm-1": 886, "symmetry": "Ag", "allowed_in": "Raman", "gruneisen_parameter": 0.54, "slope_cm-1_per_GPa": 5.2, "kinetic_energy_and_motion": "B 65%, O 35%; stretches B–O"}, {"frequency_cm-1": 889, "symmetry": "Au", "allowed_in": "infrared", "gruneisen_parameter": 0.54, "slope_cm-1_per_GPa": 5.2, "kinetic_energy_and_motion": "B 56%, O 36%; stretches B–O"}, {"frequency_cm-1": 896, "symmetry": "Ag", "allowed_in": "Raman", "gruneisen_parameter": 0.34, "slope_cm-1_per_GPa": 3.3, "kinetic_energy_and_motion": "B 69%, O 30%; stretches B–O antisymmetrically"}, {"frequency_cm-1": 914, "symmetry": "Ag", "allowed_in": "Raman", "gruneisen_parameter": 0.65, "slope_cm-1_per_GPa": 6.5, "kinetic_energy_and_motion": "B 61%, O 38%; stretches B–O antisymmetrically"}, {"frequency_cm-1": 916, "symmetry": "Au", "allowed_in": "infrared", "gruneisen_parameter": 0.5, "slope_cm-1_per_GPa": 4.9, "kinetic_energy_and_motion": "O 61%, B 30%; stretches B–O"}, {"frequency_cm-1": 930, "symmetry": "Au", "allowed_in": "infrared", "gruneisen_parameter": 0.52, "slope_cm-1_per_GPa": 5.2, "kinetic_energy_and_motion": "O 47%, B 47%; stretches B–O"}, {"frequency_cm-1": 930, "symmetry": "Ag", "allowed_in": "Raman", "gruneisen_parameter": 0.45, "slope_cm-1_per_GPa": 4.6, "kinetic_energy_and_motion": "O 60%, Si 33%; stretches Si–O"}, {"frequency_cm-1": 940, "symmetry": "Au", "allowed_in": "infrared", "gruneisen_parameter": 0.43, "slope_cm-1_per_GPa": 4.4, "kinetic_energy_and_motion": "O 43%, Si 32%, B 25%; stretches Si–O"}, {"frequency_cm-1": 944, "symmetry": "Ag", "allowed_in": "Raman", "gruneisen_parameter": 0.48, "slope_cm-1_per_GPa": 4.9, "kinetic_energy_and_motion": "O 55%, B 35%; stretches B–O"}, {"frequency_cm-1": 977, "symmetry": "Ag", "allowed_in": "Raman", "gruneisen_parameter": 0.36, "slope_cm-1_per_GPa": 3.9, "kinetic_energy_and_motion": "O 50%, Si 36%; bends B₆O₁₆ groups"}, {"frequency_cm-1": 987, "symmetry": "Au", "allowed_in": "infrared", "gruneisen_parameter": 0.29, "slope_cm-1_per_GPa": 3.1, "kinetic_energy_and_motion": "B 51%, O 33%, Si 16%; stretches B–O"}, {"frequency_cm-1": 999, "symmetry": "Ag", "allowed_in": "Raman", "gruneisen_parameter": 0.38, "slope_cm-1_per_GPa": 4.2, "kinetic_energy_and_motion": "O 78%, B 19%; stretches B–O"}, {"frequency_cm-1": 1026, "symmetry": "Au", "allowed_in": "infrared", "gruneisen_parameter": 0.36, "slope_cm-1_per_GPa": 4.0, "kinetic_energy_and_motion": "O 69%, B 22%; stretches B–O"}, {"frequency_cm-1": 1041, "symmetry": "Au", "allowed_in": "infrared", "gruneisen_parameter": 0.44, "slope_cm-1_per_GPa": 4.9, "kinetic_energy_and_motion": "O 58%, B 41%; stretches B–O"}, {"frequency_cm-1": 1044, "symmetry": "Ag", "allowed_in": "Raman", "gruneisen_parameter": 0.37, "slope_cm-1_per_GPa": 4.2, "kinetic_energy_and_motion": "O 50%, B 33%, Si 16%; stretches B–O"}, {"frequency_cm-1": 1074, "symmetry": "Au", "allowed_in": "infrared", "gruneisen_parameter": 0.24, "slope_cm-1_per_GPa": 2.8, "kinetic_energy_and_motion": "O 65%, B 20%; stretches B–O"}, {"frequency_cm-1": 1083, "symmetry": "Au", "allowed_in": "infrared", "gruneisen_parameter": 0.46, "slope_cm-1_per_GPa": 5.4, "kinetic_energy_and_motion": "B 63%, O 35%; stretches B–O"}, {"frequency_cm-1": 1085, "symmetry": "Ag", "allowed_in": "Raman", "gruneisen_parameter": 0.36, "slope_cm-1_per_GPa": 4.2, "kinetic_energy_and_motion": "B 55%, O 44%; stretches B–O"}, {"frequency_cm-1": 1126, "symmetry": "Ag", "allowed_in": "Raman", "gruneisen_parameter": 0.47, "slope_cm-1_per_GPa": 5.7, "kinetic_energy_and_motion": "B 60%, O 39%; stretches B–O symmetrically"}, {"frequency_cm-1": 1256, "symmetry": "Ag", "allowed_in": "Raman", "gruneisen_parameter": 0.34, "slope_cm-1_per_GPa": 4.6, "kinetic_energy_and_motion": "B 63%, O 35%; stretches B–O"}, {"frequency_cm-1": 1277, "symmetry": "Au", "allowed_in": "infrared", "gruneisen_parameter": 0.43, "slope_cm-1_per_GPa": 6.0, "kinetic_energy_and_motion": "B 66%, O 32%; stretches B–O"}, {"frequency_cm-1": 1377, "symmetry": "Ag", "allowed_in": "Raman", "gruneisen_parameter": 0.39, "slope_cm-1_per_GPa": 5.8, "kinetic_energy_and_motion": "B 71%, O 29%; stretches B–O"}, {"frequency_cm-1": 1378, "symmetry": "Au", "allowed_in": "infrared", "gruneisen_parameter": 0.37, "slope_cm-1_per_GPa": 5.5, "kinetic_energy_and_motion": "B 73%, O 27%; stretches B–O"}], "bulk_modulus_GPa": 92, "percent_change_of_axes_for_1_percent_of_volume": {"a": 0.24, "b": 0.5, "c": 0.23}}, "structure": {"cell": {"a": 4.943, "b": 7.312, "c": 8.329, "alpha": 76.55, "beta": 77.62, "gamma": 89.26}, "sites": [["Sr", "1a", 0, 0, 0], ["Sr", "2i", 0.0981, 0.5931, 0.7495], ["Si", "2i", 0.2894, 0.1855, 0.5538], ["B", "2i", 0.2775, 0.7434, 0.3068], ["B", "2i", 0.4667, 0.0867, 0.246], ["B", "2i", 0.4659, 0.3121, 0.9624], ["O", "2i", 0.0243, 0.3008, 0.6222], ["O", "2i", 0.1903, 0.3229, 0.9865], ["O", "2i", 0.2757, 0.1775, 0.363], ["O", "2i", 0.2866, 0.9794, 0.6822], ["O", "2i", 0.3332, 0.9352, 0.2039], ["O", "2i", 0.3628, 0.6109, 0.1963], ["O", "2i", 0.403, 0.7723, 0.909], ["O", "2i", 0.4226, 0.7069, 0.4483]], "relaxed_in": "r²SCAN", "starting_structure": "a guess, made by putting other elements into another crystal's structure, and relaxing or resizing it with learned potentials"}, "ground_state": {"method": "r²SCAN", "program": "dft", "energy_above_hull_meV_per_atom": 0, "magnetic_order": "none"}, "notes_on_the_results": {"notes": ["A separate calculation of its harmonic spectrum, by frozen waves, found no imaginary mode at its own wavevectors."]}, "run_times": {"this_property": ["r²SCAN relaxation in a fixed cell, 9 runs (27 atoms, 144 k-points): from 25 s (3 steps) to 47 s (6 steps) on 16 vCPUs (AMD EPYC), summing to 5.8 min.", "r²SCAN DFPT Γ-point phonons with their ground state, 3 runs (27 atoms, 40 k-points): 65 s to 1.8 min each on 16 vCPUs (Intel Xeon), summing to 4.0 min.", "Together these used 2.6 vCPU-hours."]}}